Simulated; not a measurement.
{"formula": "C6H3OP", "space_group": "Pnma", "property": "Bader charges", "method": {"name": "r²SCAN+rVV10, with Bader's analysis of an all-electron density by linearised augmented plane waves (LAPW), on the structure that was relaxed by PAW", "program": "dft", "known_error": "We give no figure for the error by LAPW, which is used since the crystal has a C–C bond under 1.3 Å. How the electrons of a short C–C bond, triple or double, are divided between its two carbons is sensitive to the method and the basis, so those carbons' own charges are less sure than an element's mean."}, "notes": ["A Bader charge is not an oxidation state: in a salt it's usually smaller, and in an alloy it also counts how the atoms share the space.", "Our own script averages the atoms' charges, and gives any maximum of the density on a bond between two like atoms of a non-metal or metalloid to those atoms.", "The remaining notes are on the crystal's structure and ground state.", "In a crystal of molecules, the gap in r²SCAN+rVV10 was typically 35 to 45% narrower than by G₀W₀ in our tests."], "values": {"mean_charges_e": {"C": -0.47, "H": 0.25, "P": 3.54, "O": -1.51}, "mean_basin_volumes_Å3": {"C": 17.7, "H": 4.9, "P": 4.0, "O": 19.2}}, "structure": {"cell": {"a": 6.759, "b": 9.63, "c": 9.12}, "sites": [["C", "4c", 0.1338, 0.25, 0.4749], ["C", "4c", 0.3086, 0.25, 0.5016], ["C", "8d", 0.11, 0.1078, 0.859], ["C", "8d", 0.1605, 0.0114, 0.783], ["H", "4c", -0.0216, 0.25, 0.4496], ["H", "8d", 0.2082, 0.5748, 0.7169], ["P", "4c", 0.0621, 0.25, 0.9698], ["O", "4c", 0.1815, 0.25, 0.1071]], "relaxed_in": "r²SCAN+rVV10", "starting_structure": "a measured one from the Crystallography Open Database"}, "ground_state": {"method": "r²SCAN+rVV10", "program": "dft", "energy_above_hull_meV_per_atom": 800, "magnetic_order": "none"}, "notes_on_the_results": {"notes": ["The basins leave out 3% of the cell, where the density is under 0.001 electrons per bohr³.", "The remaining notes are on the crystal's structure and ground state.", "Its volume ends 5% smaller than in the measured structure from which it began. The calculation leaves out thermal and zero-point expansion."]}, "run_times": {"this_property": ["r²SCAN+rVV10 all-electron LAPW single point with Bader charges (44 atoms, 72 k-points): 4.5 min on 16 vCPUs (Intel Xeon)."]}}